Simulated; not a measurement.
{"film": "amorphous SnO₂", "defect": "an oxygen vacancy", "series": "Oxygen vacancies in amorphous SnO₂, from site to site", "method": "Plane-wave PAW DFT in our DFT code, at the one k-point (¼, ¼, ¼) and at the film's own fixed lattice. r²SCAN found the structures, with the middle of a smooth cutoff at 330 eV in the searches and then at 540 eV. HSE06, DD-PBE0 and HISS are single points at those structures, at 510 eV. DD-PBE0 has 1/ε∞ = 0.259 of exact exchange, by the film's calculated ε∞, and HISS is a double range-separated hybrid. An even number of electrons was relaxed without spin, and then tested for a lower magnetic state in r²SCAN, but in the hybrids only at saddles with a narrow gap. \"HSE06, relaxed\" is no single point, but has each structure converged again in HSE06. At each charge DFT relaxed starting structures about the site, and for a full shell that stayed there a learned potential proposed more. The lowest form at the site was taken, which needn't be the lowest in the cell. Where hops were searched, it then settled, step by step, into any lower minimum that it reaches with its electrons kept, either over less than 0.2 eV or, if that minimum is no hop away, by a way no higher than its lowest hop. Values are for the settled form unless they say otherwise. A vacancy lies at that O site of the perfect film which is left over when all O are matched to those by the least movement, so it can move while trapped electrons stay on some of the same metals. An ionised one often settles at another site, and its main level then includes that move. Annealing, which wasn't done, would let an ionised one find lower sites and the glass close up further about it, and so raise its levels. Where no other start held two electrons, some moved metals or an O by 1 to 3 Å to make room for them, and how fast such a form arises is unknown. A formation energy has the Fermi level at the conduction edge, counts O from ½O₂ and H from ½H₂ at rest, and has Kumagai and Oba's correction for a charge's images. A level (q/q′) is the Fermi level at which those charges tie. Levels are counted from the same method's conduction edge in the perfect cell, with its atoms at rest, so a negative one is in the gap and a positive one in the band. That edge is at Γ, from a 2×2×2 mesh. Electrons that spread over more than a quarter of the atoms are the band's, and give no value. Atoms' shares and charges, lengths and harmonic wavenumbers are r²SCAN's. A free energy adds the ideal gas and three modes for each atom that comes or goes, and no other change in the film's vibrations or edges. To see whether the glass itself had relaxed, each full shell's form was undone, with any missing O put back in the best of up to 25 holes. A form one hop away wasn't, and may include such a gain. It's the end of one of the lowest few hops, and others may end lower. A metal counts as bonded to O and to H within 2.6 and 2.35 Å for Sn. A bond to O is broken or made if it passes that by 0.15 Å on both sides. Coordinates are in Å from the O, the vacant site, the H or the middle of two H.", "film's_making": "The film is modelled by 6 cubic and periodic cells of 156 atoms, with no surface and no hydrogen of their own. They're fully oxidised (Sn at +4), so no cation dopes them, and they have no carriers. A learned potential cooled each from a melt, at 30 K/ps from 1,900 to 700 K, at no pressure. r²SCAN relaxed the cells to zero pressure, though a cube keeps a shear stress, mostly of 1 to 2 GPa, and aged them: it put a vacancy (neutral, and +2) or a proton at each O, or a hydride beside each metal atom, relaxed, undid that and relaxed again, and kept forms that were over 0.04 eV lower with no O–O or metal–metal bond. A wider search can still find lower ones. A sputtered or ALD film isn't made so, and its structure may differ.", "known_errors": "A random sample of defects was repeated, across some tens of amorphous oxides of In or Sn with various other cations. At the same structures, 34 r²SCAN levels differed in VASP by 0.03 eV, and 70 formation energies by 0.05 (root mean squares; 2 and 4% of the gap). From each method's conduction edge, 136 levels lay on average 0.53 eV higher in r²SCAN than in the RPA with G₀W₀'s edge, and 0.38 higher in HSE06 (20 and 14% of G₀W₀'s gap). DD-PBE0's and HISS's differed from the RPA's by 2 and 4% of it (root mean squares), though their gaps are 19 and 23% wider. None of those was a one-electron level, or that of a hydroxyl's own search. The following tests are of the same methods in amorphous In–Ga–Zn oxides, and not in this film. At 34 sites r²SCAN's search was repeated with twice the effort and another seed. Of their 60 forms, 49 kept their energy within 0.05 eV. Seven came out lower, by up to 0.4 eV (about 30% of r²SCAN's gap), and four higher, by up to 0.75. Forms in five compositions were relaxed again in cells eight times as large, in r²SCAN at the lower cutoff and with no new search. Some bare vacancies then gave their electrons to the band, and fell by 0.4 to 1.5 eV (30% of r²SCAN's gap or more), so the small cell can hold forms that a film wouldn't. They were all three neutral ones whose filled level lay within 0.3 eV of the conduction edge, three of 13 from there to 0.7, and seven of nine at +1 within 0.6, but none of 13 deeper forms. With electrons kept at the defect, 39 levels moved by 0.05 eV (root mean square; 4% of that gap), and 81 formation energies by 0.06, but 20 others, in which more than five atoms move over 0.5 Å, by 0.18 (15%). Where the ionised vacancy barely stays at its site, how far it settles depends on the search. ", "lab_check": "Nothing that this method gives for defects in this film has been checked against measurements. Against six measured amorphous oxides with Sn or Mg, HSE06's gaps were on average 31% too narrow, and HISS's and DD-PBE0's 12 and 15% off (root mean squares). What follows is of the same method in oxides of In, Ga and Zn alone. We found no measured thermodynamic level or formation energy of this defect in an amorphous film, so those and their trends with composition are unchecked. In crystalline ZnO, each method makes the vacancy deep, with no stable +1 charge, as is observed. Its filled level's depth there was 32% (1.0 eV) less than its absorption peak's energy in HSE06, which misses our bar of 0.8 eV, and 9 to 11% less in DD-PBE0 and HISS. With no bar set, 53 neutral vacancies' filled levels in amorphous InGaZnO₄ were compared with the mean optical depths of states in two sorts of transistor, which were put down to vacancies only by comparison with DFT. On average HSE06's were 17 and 31% too shallow, DD-PBE0's 36 and 13% too deep, and HISS's within 15%. HSE06's gap of amorphous InGaZnO₄ is 21% under measured ones, and DD-PBE0's and HISS's are 8 to 9% over.", "cell": {"atoms": "Sn52 O104", "side_Å": 12.62, "film's_density_g/cm³": 6.41}, "site": "cell 4, site 150 (Sn3), an O that was chosen at random, apart from its cell's others", "that_O_in_the_perfect_film": {"its_metals_(and_how_many_O_each_has)": "Sn at 1.96 Å (6 O), Sn at 2.00 Å (5 O), Sn at 2.42 Å (7 O)", "Bader_charge_e": -1.27, "electron's_potential_energy_over_the_mean_at_O_eV": 0.33, "atoms_within_3.5_Å_xyz": "O 0.00 0.00 0.00; Sn -1.25 -0.18 -1.50; Sn 0.53 -0.61 1.83; O 1.96 0.65 1.16; Sn 1.86 1.28 -0.89; O 0.53 0.37 -2.48; O -0.20 -2.04 -1.69; O -2.15 0.21 1.73; O 0.65 2.78 -0.26; O -2.06 1.64 -1.62; O 0.02 1.29 2.89; O -0.45 -2.99 1.06; O 2.86 -0.40 -1.41; O -3.04 -0.94 -0.53; Sn 1.65 -1.71 -2.32; O 2.02 -2.18 1.80"}, "cell's_gap_eV": {"r²SCAN": 1.07, "HSE06": 2.07, "DD-PBE0": 2.85, "HISS": 3.06, "HSE06, relaxed": 2.15}, "calculated_static_permittivity_in_the_correction": 13.4, "charges": [{"charge": "+2", "starting_structures": "29, of which 13 went to another place or bonding", "film's_change": {"furthest_move": "O by 1.18 Å", "move_over_0.5_Å": "12 O and 3 Sn", "bonds_broken": "5 Sn–O", "bonds_made": "7 Sn–O"}, "atoms_within_3.5_Å_xyz": "O -1.73 0.48 0.66; Sn -1.42 0.00 -1.36; O 1.78 0.34 0.80; O -0.23 -1.80 -1.28; O 0.46 0.44 -2.24; Sn 1.95 1.35 -1.03; O 0.57 2.55 -0.11; Sn 1.04 -0.54 2.47; O -0.01 1.29 2.79; Sn 1.60 -1.71 -2.16; O -1.96 1.89 -1.69; O -0.40 -3.08 1.15; O 2.95 -0.35 -1.55; O -3.13 -1.12 -0.59; Sn -1.73 2.00 2.14", "formation_energy_eV": {"r²SCAN": 0.67, "HSE06": 0.69, "DD-PBE0": 1.4, "HISS": 1.75, "HSE06, relaxed": 0.78}, "of_which_the_images'_correction_in_r²SCAN_eV": 0.3}, {"charge": "+1", "starting_structures": "4, of which 4 gave electrons to the conduction band", "no_form": "r²SCAN found none here, and the hybrids weren't tried."}, {"charge": "0", "starting_structures": "34, of which 17 gave electrons to the conduction band", "trapped_electrons": {"of_the_highest_filled_level": "Sn with 5 O has 16% (and gains 0.59 e), Sn with 4 O has 15% (and gains 0.55 e)", "closest_of_those_metals": "Sn–Sn at 3.07 Å, against 3.81 in the perfect film"}, "film's_change": {"furthest_move": "Sn by 0.67 Å", "move_over_0.5_Å": "1 Sn", "bonds_broken": "2 Sn–O", "bonds_made": "1 Sn–O"}, "atoms_within_3.5_Å_xyz": "Sn -0.02 -0.33 1.53; Sn -1.21 -0.12 -1.29; O 1.77 0.49 0.84; O 0.57 0.37 -2.40; O -0.10 -1.99 -1.53; O 0.49 2.51 -0.35; Sn 1.98 1.40 -1.10; O -2.19 0.30 1.70; O -0.11 1.43 2.75; O -2.13 1.66 -1.58; O -0.41 -3.02 1.05; O -3.12 -0.96 -0.43; Sn 1.70 -1.69 -2.31; O 2.98 -0.35 -1.55; O -0.39 -1.31 3.21", "trapped_electrons'_Kohn–Sham_level_eV": {"r²SCAN": -0.67, "HSE06": -1.21, "DD-PBE0": -1.93, "HISS": -1.77}, "formation_energy_eV": {"r²SCAN": 2.56, "HSE06": 2.25, "DD-PBE0": 2.28, "HISS": 2.57}}], "level_(+2/0)_from_the_conduction_edge_eV": {"r²SCAN": 0.94, "HSE06": 0.78, "DD-PBE0": 0.44, "HISS": 0.41}, "stable_charge_at_the_conduction_edge,_before_any_hop": {"r²SCAN": "+2", "HSE06": "+2", "DD-PBE0": "+2", "HISS": "+2"}, "those_methods_agree_on_it": true, "notes": ["At charge 0, relaxing in HSE06 led to another structure, with a move of 0.6 Å, so that has no value.", "At charge 0, r²SCAN's search found a way under 0.2 eV high on which it gives electrons to the conduction band."], "note_on_the_runs": "A run of rough relaxations has up to four, with the time of all and the steps of the longest.", "run_times": ["rough r²SCAN relaxations of a search, in our DFT code, 30 runs (155 to 156 atoms): 75 to 1,543 s each on 4 vCPUs (AMD EPYC, Intel Xeon).", "relaxations with a learned potential, and not DFT, 2 runs (155 atoms): 6 to 7 s each on one shared H100.", "r²SCAN relaxation and single point, in our DFT code, 4 runs (155 to 156 atoms): 159 to 230 s each on 8 vCPUs (AMD EPYC).", "single points in HSE06, DD-PBE0, HISS, with the search for lower states, in our DFT code, 3 runs (155 to 156 atoms): 34 to 54 s each on one H100.", "HSE06 relaxation and single point, in our DFT code, 3 runs (155 to 156 atoms): 19 to 22 s each on one H100.", "the molecule O₂ in each method, in our DFT code (2 atoms): 82 s on one H200.", "r²SCAN force constants by finite differences, in our DFT code (156 atoms): 261 s on 8 vCPUs (AMD EPYC 9755).", "single points in r²SCAN, HSE06, DD-PBE0, HISS, with the search for lower states, in our DFT code (156 atoms): 102 s on one H100.", "single points in HSE06, with the search for lower states, in our DFT code (156 atoms): 34 s on one H100."]}